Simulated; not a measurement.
{"formula": "Fe2NiPt", "space_group": "Pmmm", "property": "relaxed structure and formation energy", "method": {"name": "r²SCAN", "program": "dft", "known_error": "On magnetic metals in our tests, it missed measured formation enthalpies by 0.08 eV per atom and volumes by 2% on average. Its competing phases and elements may have used any of our builds. Put on one zero, their energies agreed within 0.13 meV per atom in nine of ten, but about one magnetic run in fifty ended in another state."}, "notes": ["A learned potential took the relaxation's first steps, and DFT finished it. No distortion of lower symmetry was looked for, except any that an order of spins or orbitals brings, so the crystal may be unstable against one.", "The values with spin–orbit coupling rest on a further run, with no atom moved and the spins started along c. All the others leave it out.", "The hull is built from a list of measured and predicted phases of these elements, in the same method. Most of those were relaxed by a learned potential and then loosely by DFT, which in a few left the potential's cell as it was.", "In our tests the cohesive energies of 22 transition metals missed by 0.4 eV per atom on average, and a compound carries its elements' errors in proportion.", "The states at the Fermi level are averaged over about 0.1 eV.", "The formation energy is relative to ferromagnetic bcc Fe, ferromagnetic fcc Ni and fcc Pt.", "r²SCAN puts the magnetic metals Cr, Fe and Co too low in energy beside many of their compounds, so one that has been made can seem unstable, most of all where that element is among its competing phases. In our tests, the formation energies of CoSb, Co₂P, Zr₂Co, HfCo₂, FeGe, FeSi and Cr₃Si lay about 0.1 to 0.2 eV per atom above measured ones, but those of Pt's alloys with Cr or Fe (CrPt₃, FePt, FePt₃ and Fe₃Pt) lay about as far below.", "r²SCAN can give a metal moments that are too large, or that the real one lacks, and can choose the wrong order."], "structure": {"cell": {"a": 2.663, "b": 3.624, "c": 5.236}, "sites": [["Fe", "2q", 0, 0, 0.2332], ["Ni", "1f", 0.5, 0.5, 0], ["Pt", "1h", 0.5, 0.5, 0.5]], "relaxed_in": "r²SCAN", "before_relaxation": {"source": "a calculated one from the Alexandria database", "space_group": "Pmmm", "cell": {"a": 2.663, "b": 3.658, "c": 5.247}, "sites": [["Fe", "2q", 0, 0, 0.2343], ["Ni", "1f", 0.5, 0.5, 0], ["Pt", "1h", 0.5, 0.5, 0.5]]}}, "values": {"formation_energy_eV_per_atom": -0.218, "energy_above_hull_meV_per_atom": 28, "cohesive_energy_eV_per_atom": 5.13, "band_gap_eV": 0.0, "states_at_fermi_level_per_eV_per_atom": 0.61, "unenhanced_sommerfeld_coefficient_mJ_per_K2_per_mol_of_atoms": 1.43, "density_g_per_cm3": 12.01, "volume_Å3_per_atom": 12.63, "magnetic_order": "ferromagnetic", "kind_of_order_is_decided_in_this_method": true, "net_moment_μB_per_formula_unit": 7.11, "formation_energy_with_spin_orbit_eV_per_atom": -0.213, "band_gap_with_spin_orbit_eV": 0.0, "states_at_fermi_level_with_spin_orbit_per_eV_per_atom": 0.61, "dimensions_of_bonding": 3, "is_polar": false, "nearest_neighbours_Å": {"Fe–Fe": 2.44, "Fe–Ni": 2.56, "Ni–Pt": 2.62}, "neighbours": {"Fe": "4 Fe (1 at 2.44, 2 at 2.66 and 1 at 2.79 Å), 4 Ni at 2.56 Å and 4 Pt at 2.65 Å [cuboctahedron]", "Ni": "8 Fe at 2.56 Å, 2 Pt at 2.62 Å and 2 Ni at 2.66 Å [cuboctahedron]", "Pt": "2 Ni at 2.62 Å, 8 Fe at 2.65 Å and 2 Pt at 2.66 Å [cuboctahedron]"}, "lowest_mixture_of_other_formulas": [{"formula": "Fe3Ni3Pt2", "space_group": "Pmmm", "share_of_atoms": 0.667, "formation_energy_eV_per_atom": -0.244, "structure_is_from": "the Materials Project"}, {"formula": "Fe3Pt", "space_group": "Pm-3n", "share_of_atoms": 0.333, "formation_energy_eV_per_atom": -0.207, "structure_is_from": "Alexandria"}], "energy_above_that_mixture_meV_per_atom": 14}, "notes_on_the_results": {"notes": ["The crystal lies 28 meV per atom above another structure of this formula, one from Alexandria in space group P4/mmm. That structure has a formation energy of −0.246 eV per atom and 12.6 Å³ per atom, and is listed with 4 atoms in its primitive cell. On its own mesh of k-points, that structure's gap is zero in r²SCAN.", "The Fe₃Pt in the mixture lies 52 meV per atom below a measured form, which is in space group Pm-3m (COD 1523353)."]}, "run_times": {"relaxation_and_ground_state": ["The learned potential PET-OMat, first guess at the structure, which DFT may not use (4 atoms): 12 s on 4 vCPUs (AMD EPYC).", "r²SCAN single point, 22 runs: from 8 s (4 atoms, 180 k-points, spin-polarised) to 24 s (8 atoms, 336 k-points, spin-polarised, light settings) on 4 vCPUs, summing to 5.8 min.", "r²SCAN single point, 4 runs (spin-polarised): from 8 s (8 atoms, 840 k-points) to 16 s (16 atoms, 160 k-points, light settings) on 16 vCPUs (AMD EPYC), summing to 49 s.", "r²SCAN relaxation, 6 runs (spin-polarised): from 8 s (8 atoms, 350 k-points, 7 steps) to 27 s (8 atoms, 396 k-points, 6 steps) on 16 vCPUs, summing to 1.7 min.", "r²SCAN single point (8 atoms, 300 k-points, spin-polarised, light settings): 38 s on 4 vCPUs (Intel Xeon).", "r²SCAN relaxation, 2 runs (8 atoms, 350 k-points, spin-polarised): 20 s (2 steps) and 67 s (9 steps) on 16 vCPUs.", "r²SCAN single point with band energies (4 atoms, 3,978 k-points, bands at 640 k-points, spin-polarised): 13 s on 16 vCPUs (AMD EPYC).", "r²SCAN single point with density of states (4 atoms, 2,916 k-points, spin-polarised): 17 s on 16 vCPUs (AMD EPYC).", "r²SCAN+SOC single point with density of states (4 atoms, 2,916 k-points): 33 s on 16 vCPUs (AMD EPYC).", "Together these used 1.8 vCPU-hours."]}}